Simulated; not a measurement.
{"material": "amorphous SiO₂/largely crystalline HfO₂ with an oxide layer of 50% Cs and 50% Nb", "family": "dipole layers between amorphous silica and largely crystalline hafnia", "design": {"dopant": "Cs", "codopant": "Nb", "share": 50}, "added_cations_1e14_per_cm2": {"Cs": 3.63, "Nb": 3.63}, "method": "Learned potentials made this structure. NEP89 quenched the two films, and PET-MAD relaxed them, and then, with every mass set to 25 u, melted the middle of the stack at 5000 K, held it at 3200 K for 4.5 ps, cooled it to 1400 K in 9 ps and then to 100 K, and relaxed it. r²SCAN at 500 eV (PAW, Γ point, dipole correction) then relaxed it for up to 12 steps, towards 0.12 eV/Å. Atoms tagged 0 stayed where the potentials put them, and those tagged 2 moved as one body. The undoped stacks' and crystalline oxides' values were calculated beforehand in the DFT code, with the same PAW files. A threshold shift is the vacuum step of a blank, which is the same stack with a layer of HfO₂, less this stack's.", "check_against_measurements": "This method missed its check: for six elements, differences between mean shifts were 0.32 V off, where 0.25 was allowed and predicting no change gives 0.44. That supports a large change's direction, and not its size. The other quantities are unchecked. No measured shift was compared for Cs. No measured shift was compared for Nb.", "limits": "There is no silicon channel, gate metal or fixed charge, and the layer was put at the interface by hand. The potentials have no explicit long-range electrostatics. PET-MAD's energies favour large dipoles more than r²SCAN's do, so it probably exaggerates differences between layers. The slab's free faces can set its gap. The melt's height is fixed by an assumed volume for each oxide, which the added thickness mostly repeats.", "note": "This is one small glass. Its step scatters from glass to glass by 0.6 to 1.2 V, depending on the layer, so only the mean of many is a prediction. A state's shares are as the DFT code divides it among the atoms, and another division would give other shares.", "zero_of_the_shifts": "The blank only adds HfO₂ to HfO₂, which should shift nothing, yet its vacuum step lies 0.26 ± 0.05 V from that of the stack with no layer, for an unknown cause. So the zero of these shifts is unsure by about that much, and those from the blank were mostly more negative than the measured ones.", "threshold_shift_of_all_cells_V": {"mean": -1.12, "standard_error": 0.103, "cells": 126, "mean_from_the_stack_with_no_layer": -0.86}, "r2SCAN": {"vacuum_step_hafnia_less_silica_eV": 0.072, "slab_gap_eV": 3.479, "highest_filled_state_shares": {"O": 0.96, "Si": 0.0, "Hf": 0.04, "Nb": 0.0, "Cs": 0.0}, "lowest_empty_state_shares": {"O": 0.3, "Si": 0.0, "Hf": 0.03, "Nb": 0.67, "Cs": 0.0}, "threshold_shift_V": -2.071, "largest_force_left_eV_per_angstrom": 0.074, "dopants": {"Cs": {"effective_coordination_number": 4.95, "oxygen_bond_angstrom": 3.084, "share_of_its_oxygens_on_Si": 0.33, "share_of_its_oxygens_on_Hf": 0.39}, "Nb": {"effective_coordination_number": 3.87, "oxygen_bond_angstrom": 1.874, "share_of_its_oxygens_on_Si": 0.06, "share_of_its_oxygens_on_Hf": 0.62}}, "Si_O_Si_bridges": 47, "oxygens_on_one_Si": 2, "O_O_bonds": 0}, "HSE06_on_that_structure": {"vacuum_step_hafnia_less_silica_eV": -0.009, "slab_gap_eV": 4.657}, "structure_from_the_learned_potentials": {"cell_angstrom": [10.5, 10.5, 30.0], "elements": "O O O O Si O O Si O O O Si O O Si O O Si O O O O O O O O O O Si O Si O Si O O Si O Si O O O O Si O Si O O Si O O Si Si Si O O Si O O O O O Si Si O Si Si O Si Si Si O O O O O O O O O O O Hf Hf O Hf Hf O O O O O O O O O O O O O Hf O Hf O Hf O O O Hf O O O O Hf O O O O O Hf O Hf O Hf Hf Hf Hf Hf Hf Hf Hf O O O Hf Hf O O Hf O O O Hf O Hf Nb Cs O O O O Cs Nb O Cs O O O O Nb O Cs Nb O O", "tags": "10111101010011110011001101001001100010001001010101010111000000010100100111211111222121211122212122222212121112221111221211211111212212222222111211111111111111111111", "positions_angstrom": [[1.063, 1.827, 9.971], [8.316, 8.392, 5.4], [4.215, 3.944, 11.66], [0.943, 0.054, 11.985], [1.15, 1.625, 11.6], [8.471, 4.074, 12.879], [6.318, 6.711, 5.222], [4.133, 2.295, 11.532], [1.421, 1.264, 5.475], [6.507, 0.469, 10.365], [6.534, 1.057, 5.9], [5.37, 5.598, 5.913], [4.523, 9.34, 10.259], [4.462, 5.038, 9.4], [9.108, 7.51, 10.659], [0.024, 2.523, 12.316], [9.181, 1.003, 5.542], [1.27, 0.757, 8.772], [6.644, 9.883, 12.92], [8.017, 1.573, 12.187], [0.269, 9.429, 5.676], [5.67, 9.144, 5.708], [8.469, 6.52, 11.814], [3.259, 7.377, 9.137], [2.613, 5.385, 7.516], [6.528, 4.958, 11.169], [7.86, 4.992, 8.078], [8.038, 2.604, 7.258], [4.955, 5.188, 10.918], [3.978, 0.631, 5.676], [2.709, 4.539, 6.132], [9.561, 6.446, 9.575], [3.741, 7.975, 10.568], [3.137, 3.019, 6.429], [5.168, 0.045, 7.974], [8.206, 8.943, 8.3], [1.26, 9.788, 9.523], [0.126, 0.5, 6.059], [1.202, 4.577, 5.54], [2.591, 0.856, 7.845], [2.62, 2.065, 12.082], [9.595, 8.329, 7.722], [6.825, 8.054, 5.983], [4.486, 6.72, 11.365], [2.78, 1.459, 6.344], [4.19, 1.541, 10.06], [8.992, 4.563, 5.738], [8.093, 4.928, 11.556], [10.44, 6.802, 5.748], [5.336, 1.661, 12.394], [10.389, 5.257, 6.22], [1.115, 9.244, 11.046], [3.793, 6.082, 8.357], [10.363, 8.265, 11.357], [8.943, 4.171, 10.339], [6.648, 0.657, 12.026], [3.939, 5.173, 5.244], [8.042, 10.459, 7.735], [7.034, 8.044, 7.612], [0.086, 0.824, 7.671], [4.993, 6.322, 7.314], [9.786, 8.22, 6.106], [7.77, 4.099, 6.728], [8.215, 8.659, 9.91], [9.235, 4.966, 8.947], [5.104, 0.232, 9.598], [6.305, 4.276, 6.07], [5.329, 0.082, 6.351], [9.024, 2.512, 12.999], [7.97, 1.132, 6.623], [10.423, 5.112, 7.855], [2.433, 8.369, 11.465], [1.924, 6.991, 20.54], [3.599, 3.363, 17.299], [5.771, 7.115, 24.724], [9.908, 7.138, 20.987], [4.653, 7.134, 21.095], [4.656, 3.66, 21.1], [4.705, 0.072, 21.1], [1.768, 4.761, 18.708], [8.533, 1.863, 22.962], [1.813, 8.86, 24.351], [4.4, 0.112, 23.251], [4.685, 1.863, 19.253], [9.647, 3.613, 23.251], [5.981, 5.41, 20.632], [5.811, 5.358, 22.768], [9.918, 1.924, 19.267], [10.214, 9.141, 18.997], [9.916, 5.178, 19.15], [8.212, 7.109, 24.777], [2.961, 0.111, 24.775], [3.284, 5.362, 22.963], [8.913, 3.737, 17.305], [0.52, 7.113, 24.723], [9.923, 0.061, 21.09], [5.771, 3.611, 24.726], [0.563, 8.859, 22.766], [2.961, 3.611, 24.779], [1.812, 5.361, 24.35], [8.212, 0.11, 24.775], [7.065, 8.86, 24.352], [9.856, 7.12, 17.537], [1.813, 1.859, 24.351], [4.726, 8.852, 19.105], [0.561, 5.362, 22.764], [7.224, 0.109, 20.789], [0.834, 8.938, 20.671], [4.499, 5.42, 19.13], [3.284, 1.862, 22.962], [8.535, 8.86, 22.962], [8.532, 5.362, 22.961], [8.649, 7.051, 19.339], [7.135, 3.634, 20.929], [1.973, 3.615, 20.942], [1.99, 0.119, 20.91], [8.212, 3.613, 24.778], [5.811, 1.853, 22.769], [3.474, 7.236, 19.241], [0.561, 1.852, 22.767], [3.429, 3.55, 19.402], [7.622, 8.802, 19.066], [7.064, 1.859, 24.353], [6.12, 8.85, 20.622], [3.449, 0.161, 19.376], [0.806, 5.258, 20.641], [0.831, 1.851, 20.669], [8.551, 3.58, 19.508], [4.398, 3.612, 23.255], [6.081, 1.838, 20.658], [2.961, 7.111, 24.776], [5.812, 8.859, 22.768], [7.438, 1.906, 19.03], [9.65, 0.112, 23.249], [7.064, 5.361, 24.353], [3.284, 8.861, 22.961], [0.521, 3.613, 24.72], [4.399, 7.113, 23.252], [5.771, 0.112, 24.724], [0.52, 0.111, 24.723], [9.892, 3.632, 21.15], [8.682, 0.158, 19.296], [8.79, 0.399, 17.171], [9.649, 7.112, 23.249], [0.37, 4.454, 17.359], [4.178, 9.772, 14.635], [3.313, 0.318, 17.291], [0.744, 2.677, 16.784], [2.176, 1.857, 19.092], [6.851, 2.153, 15.986], [5.622, 4.765, 16.062], [0.92, 8.206, 17.48], [7.174, 7.1, 20.886], [8.723, 8.92, 14.695], [0.901, 9.108, 15.978], [2.159, 8.995, 19.03], [2.488, 7.11, 17.441], [0.699, 5.329, 15.885], [8.544, 2.043, 16.366], [7.404, 5.396, 19.066], [1.541, 5.268, 13.234], [2.596, 1.944, 16.666], [9.238, 2.095, 14.537], [2.946, 1.92, 14.942]]}, "structure_after_r2SCAN": {"cell_angstrom": [10.5, 10.5, 30.0], "elements": "O O O O Si O O Si O O O Si O O Si O O Si O O O O O O O O O O Si O Si O Si O O Si O Si O O O O Si O Si O O Si O O Si Si Si O O Si O O O O O Si Si O Si Si O Si Si Si O O O O O O O O O O O Hf Hf O Hf Hf O O O O O O O O O O O O O Hf O Hf O Hf O O O Hf O O O O Hf O O O O O Hf O Hf O Hf Hf Hf Hf Hf Hf Hf Hf O O O Hf Hf O O Hf O O O Hf O Hf Nb Cs O O O O Cs Nb O Cs O O O O Nb O Cs Nb O O", "tags": "10111101010011110011001101001001100010001001010101010111000000010100100111211111222121211122212122222212121112221111221211211111212212222222111211111111111111111111", "positions_angstrom": [[1.061, 1.836, 9.954], [8.316, 8.392, 5.4], [4.167, 3.961, 11.631], [0.92, 0.05, 11.962], [1.13, 1.62, 11.584], [8.449, 4.101, 12.837], [6.318, 6.711, 5.222], [4.112, 2.318, 11.509], [1.421, 1.264, 5.475], [6.513, 0.515, 10.37], [6.534, 1.057, 5.9], [5.37, 5.598, 5.913], [4.54, 9.351, 10.243], [4.452, 5.031, 9.386], [9.09, 7.515, 10.649], [-0.011, 2.513, 12.267], [9.181, 1.003, 5.542], [1.27, 0.757, 8.772], [6.505, 9.901, 12.907], [8.005, 1.547, 12.288], [0.269, 9.429, 5.676], [5.67, 9.144, 5.708], [8.415, 6.532, 11.773], [3.276, 7.386, 9.124], [2.613, 5.385, 7.516], [6.507, 4.933, 11.128], [7.86, 4.992, 8.078], [8.038, 2.604, 7.258], [4.938, 5.192, 10.907], [3.978, 0.631, 5.676], [2.709, 4.539, 6.132], [9.532, 6.458, 9.548], [3.753, 7.989, 10.561], [3.137, 3.019, 6.429], [5.168, 0.045, 7.974], [8.206, 8.943, 8.3], [1.255, 9.788, 9.506], [0.126, 0.5, 6.059], [1.202, 4.577, 5.54], [2.591, 0.856, 7.845], [2.612, 2.027, 12.063], [9.595, 8.329, 7.722], [6.825, 8.054, 5.983], [4.508, 6.734, 11.338], [2.78, 1.459, 6.344], [4.185, 1.553, 10.04], [8.992, 4.563, 5.738], [8.071, 4.941, 11.522], [10.44, 6.802, 5.748], [5.327, 1.726, 12.373], [10.389, 5.257, 6.22], [1.11, 9.238, 11.03], [3.793, 6.082, 8.357], [10.359, 8.262, 11.312], [8.938, 4.168, 10.322], [6.611, 0.687, 12.044], [3.939, 5.173, 5.244], [8.042, 10.459, 7.735], [7.034, 8.044, 7.612], [0.086, 0.824, 7.671], [4.993, 6.322, 7.314], [9.786, 8.22, 6.106], [7.77, 4.099, 6.728], [8.202, 8.672, 9.902], [9.235, 4.966, 8.947], [5.113, 0.25, 9.604], [6.305, 4.276, 6.07], [5.329, 0.082, 6.351], [9.017, 2.562, 13.01], [7.97, 1.132, 6.623], [10.423, 5.112, 7.855], [2.44, 8.386, 11.434], [1.788, 7.758, 20.438], [3.494, 4.128, 17.163], [5.639, 7.894, 24.626], [9.782, 7.911, 20.909], [4.521, 7.913, 20.986], [4.523, 4.44, 20.986], [4.571, 0.851, 20.994], [1.622, 5.547, 18.59], [8.402, 2.642, 22.864], [1.682, 9.639, 24.252], [4.268, 0.89, 23.153], [4.544, 2.649, 19.153], [9.516, 4.392, 23.153], [5.846, 6.181, 20.543], [5.68, 6.137, 22.67], [9.789, 2.686, 19.133], [10.057, 9.859, 18.951], [9.769, 5.972, 19.069], [8.081, 7.888, 24.679], [2.83, 0.89, 24.677], [3.153, 6.14, 22.865], [8.794, 4.483, 17.209], [0.389, 7.892, 24.624], [9.798, 0.847, 20.994], [5.639, 4.39, 24.628], [0.432, 9.638, 22.668], [2.83, 4.39, 24.68], [1.681, 6.14, 24.252], [8.081, 0.889, 24.677], [6.934, 9.639, 24.254], [9.702, 7.892, 17.44], [1.682, 2.638, 24.253], [4.587, 9.626, 19.011], [0.43, 6.14, 22.666], [7.079, 0.883, 20.722], [0.709, 9.713, 20.601], [4.361, 6.193, 19.027], [3.153, 2.641, 22.864], [8.404, 9.639, 22.864], [8.401, 6.141, 22.862], [8.517, 7.834, 19.282], [7.008, 4.418, 20.836], [1.849, 4.389, 20.824], [1.857, 0.915, 20.809], [8.081, 4.391, 24.68], [5.68, 2.632, 22.671], [3.34, 8.013, 19.151], [0.429, 2.631, 22.668], [3.292, 4.335, 19.286], [7.465, 9.568, 18.994], [6.932, 2.638, 24.255], [5.978, 9.62, 20.536], [3.319, 0.935, 19.29], [0.671, 6.03, 20.552], [0.694, 2.632, 20.558], [8.421, 4.349, 19.419], [4.267, 4.391, 23.157], [5.939, 2.622, 20.565], [2.83, 7.89, 24.678], [5.681, 9.638, 22.67], [7.304, 2.677, 18.951], [9.518, 0.891, 23.151], [6.933, 6.14, 24.255], [3.153, 9.64, 22.863], [0.39, 4.392, 24.622], [4.268, 7.892, 23.154], [5.64, 0.891, 24.626], [0.389, 0.89, 24.624], [9.769, 4.392, 21.038], [8.531, 0.907, 19.256], [8.608, 1.047, 17.158], [9.518, 7.891, 23.151], [0.204, 5.278, 17.25], [3.83, 10.282, 14.653], [3.216, 1.073, 17.21], [0.64, 3.517, 16.638], [2.031, 2.634, 18.948], [6.922, 2.886, 15.796], [5.845, 5.539, 16.317], [0.778, 8.979, 17.434], [7.048, 7.864, 20.804], [8.609, 9.396, 14.811], [0.768, 9.959, 15.985], [2.021, 9.768, 18.957], [2.362, 7.911, 17.342], [0.491, 6.151, 15.765], [8.555, 2.692, 16.342], [7.26, 6.169, 18.966], [1.626, 4.932, 13.506], [2.475, 2.691, 16.606], [9.313, 2.316, 14.562], [2.75, 2.593, 14.859]]}, "run_times": ["melt and quench of 2 cells with the learned potential PET-MAD, 64 runs (164 atoms): 2,175 to 7,073 s each on 4 vCPUs (AMD EPYC, Intel Xeon).", "r²SCAN relaxation, 127 runs (164 atoms): 113 to 1,420 s each on 16 vCPUs (AMD EPYC, Intel Xeon).", "HSE06 single point, 4 runs (164 atoms): 481 to 994 s each on 16 vCPUs (AMD EPYC, Intel Xeon)."]}